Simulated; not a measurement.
{"formula": "TiV2Pt", "space_group": "Ama2", "property": "a calculation that gave no result", "of": {"calculation": "magnetocrystalline anisotropy", "settings": {"functional": "r2SCAN", "self-consistent": false}}, "method": {"name": "magnetocrystalline anisotropy, for the crystal as relaxed in r²SCAN", "program": "dft"}, "caution": "The crystal's structure or ground state is in some doubt; see the notes after the results.", "structure": {"cell": {"a": 4.842, "b": 6.9, "c": 6.892}, "sites": [["Ti", "4b", 0.25, 0.127, 0], ["V", "4a", 0, 0, 0.3777], ["V", "4b", 0.25, 0.3764, 0.2485], ["Pt", "4b", 0.25, 0.2508, 0.6252]], "relaxed_in": "r²SCAN", "starting_structure": "a calculated one from the Open Quantum Materials Database"}, "ground_state": {"method": "r²SCAN", "program": "dft", "energy_above_hull_meV_per_atom": 7, "magnetic_order": "antiferromagnetic", "kind_of_order_is_decided_in_this_method": false}, "notes_on_the_results": {"notes": ["The anisotropy is not settled, since the spins' response to spin–orbit coupling comes out unstable. An unstable response may be the method's fault, or the calculated collinear order may be no minimum.", "The remaining notes are on the crystal's structure and ground state.", "The magnetic order is undecided, since the lowest states are too close to rank with confidence. DFT often gives a metal weak moments that the real one lacks, so this one's may not be real."]}, "run_times": {"this_calculation": ["r²SCAN single point with force-theorem magnetic anisotropy, stopped by an error, 3 runs (16 atoms, 250 k-points, spin-polarised): 2.4 to 4.7 min each on 16 vCPUs (AMD EPYC), summing to 9.7 min."]}}